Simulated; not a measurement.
{"formula": "Fe25Si9", "space_group": "P-3", "property": "Bader charges", "method": {"name": "r²SCAN, with Bader's analysis of the density", "program": "our DFT code", "known_error": "In our tests on over 100 crystals, our DFT code's and VASP's mean charges of an element differed by 0.01 e in the median, and by about 0.3 e at most, in perchlorates, where our DFT code's match a calculation with all the electrons."}, "notes": ["Sites are numbered by element in the order of the structure's list, and are given only where an element's atoms differ by 0.05 e or more.", "A Bader charge is not an oxidation state: in a salt it's usually smaller, and in an alloy it also counts how the atoms share the space.", "Our own script averages the atoms' charges, and gives any maximum of the density on a bond between two like atoms of a non-metal or metalloid to those atoms.", "Electrons between the atoms, as in an electride, count as an atom's unless the density has a maximum there.", "The remaining notes are on the crystal's structure and ground state.", "r²SCAN puts the magnetic metals Cr, Fe and Co too low in energy beside many of their compounds, so one that has been made can seem unstable, most of all where that element is among its competing phases.", "r²SCAN can give a metal moments that are too large, or that the real one lacks, and can choose the wrong order."], "structure": {"cell": {"a": 6.818, "c": 9.735}, "sites": [["Fe", "1a", 0, 0, 0], ["Fe", "2c", 0, 0, 0.2511], ["Fe", "2d", "1/3", "2/3", 0.1308], ["Fe", "2d", "1/3", "2/3", 0.7371], ["Fe", "6g", 0.0217, 0.3419, 0.5743], ["Fe", "6g", 0.0257, 0.3567, 0.3215], ["Fe", "6g", 0.0872, 0.6765, 0.9366], ["Si", "1b", 0, 0, 0.5], ["Si", "2d", "1/3", "2/3", 0.4781], ["Si", "6g", 0.0068, 0.6809, 0.1832]], "relaxed_in": "r²SCAN", "starting_structure": "a guess, made by putting other elements into another crystal's structure, and relaxing or resizing it with learned potentials"}, "values": {"mean_charges_e": {"Fe": 0.07, "Si": -0.2}, "charges_of_unlike_sites_e": {"Fe1": 0.28, "Fe2": -0.29, "Fe3": -0.07, "Fe4": 0.03, "Fe5": -0.06, "Fe6": 0.27, "Fe7": 0.15, "Si1": -0.06, "Si2": -0.19, "Si3": -0.23}, "mean_basin_volumes_Å3": {"Fe": 11.1, "Si": 12.8}}, "ground_state": {"method": "r²SCAN", "program": "our DFT code", "energy_above_hull_meV_per_atom": 53, "magnetic_order": "ferromagnetic"}, "run_times": {"this_property": ["Our DFT code, r²SCAN single point with Bader charges (34 atoms, 288 k-points, spin-polarised): 4.3 min on 16 vCPUs (Intel Xeon)."]}}